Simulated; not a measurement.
{"formula": "MgVF4", "space_group": "Cmmm", "property": "magnetic ground state among collinear orders", "method": {"name": "r²SCAN+U (U = 1 eV on V)", "program": "dft", "known_error": "On oxides and halides with a U in our tests, it told rightly whether a magnet has a net moment or is an antiferromagnet in 158 of 184, missed measured ordered moments by 0.3 μB on average, and gave an order to 10 of 11 that really have none. Its competing phases and elements may have used one too. Put on one zero, their energies agreed within 0.13 meV per atom in nine of ten, but about one magnetic run in fifty ended in another state."}, "notes": ["The moments are spins alone, and a site's is that within a sphere whose radius is about 0.4 of its atom's shortest bond.", "In our tests on five chlorides and bromides, the gap in r²SCAN with a U was up to 1.5 eV too narrow. We have tested no fluoride, whose gap may be several eV too narrow."], "caution": "Some of these results are doubtful; see the notes after them.", "structure": {"cell": {"a": 6.733, "b": 6.71, "c": 3.103}, "sites": [["Mg", "2a", 0, 0, 0], ["V", "2c", 0.5, 0, 0.5], ["F", "4g", 0.2931, 0, 0], ["F", "4j", 0, 0.1896, 0.5]], "relaxed_in": "r²SCAN+U (U = 1 eV on V)", "starting_structure": "a calculated one from the Alexandria database"}, "values": {"magnetic_order": "antiferromagnetic", "kind_of_order_is_decided_in_this_method": true, "net_moment_μB_per_formula_unit": 0.0, "site_moments_μB": {"V": [2.28, -2.28]}, "list_of_orders": [{"order": "the ground state's order (spins opposed in all of the V–V pairs at 3.14 Å, half at 4.73 Å and all at 6.70 Å)", "energy_meV_per_magnetic_atom": -20}, {"order": "spins opposed in all of the V–V pairs at 3.14 Å, 3/4 at 4.73 Å and half at 6.70 Å", "energy_meV_per_magnetic_atom": -19.9}, {"order": "spins opposed in all of the V–V pairs at 3.14 Å, 1/4 at 4.73 Å and half at 6.70 Å", "energy_meV_per_magnetic_atom": -19.9}, {"order": "spins opposed in all of the V–V pairs at 3.14 Å, all at 4.73 Å and none at 6.70 Å", "energy_meV_per_magnetic_atom": -19.9}, {"order": "parallel spins", "energy_meV_per_magnetic_atom": 0}]}, "ground_state": {"method": "r²SCAN+U", "program": "dft", "energy_above_hull_meV_per_atom": 5}, "notes_on_the_results": {"notes": ["By their coarse meshes of k-points, the list's energies can be several meV off.", "Spins are opposed in all of the V–V pairs at 3.10 Å. The spins form alternating (111) layers, 2.6 Å apart.", "This is the lowest state found from 12 collinear starts. The list's distances and energies, per V, are from rougher runs with fewer k-points, on the structure relaxed from parallel spins. With the two compared states relaxed and with the full k-points, this state lies 25 meV per V below parallel spins. The list leaves out further states, from −19.9 up."]}}